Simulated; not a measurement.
{"formula": "YNi5Ga7", "space_group": "Imm2", "property": "orbital make-up of the electronic states", "method": {"name": "r²SCAN, with Löwdin's projections of the states", "program": "our DFT code", "known_error": "In our tests on 61 crystals, our DFT code and VASP agreed within 0.05 eV on a centre and 1 point on a share nine times in ten, but another choice of orbitals often changes a share by 10 to 60% of itself, and typically moves a centre by 0.1 eV, or by 0.3 for an early metal's d and 0.7 for a metal's p."}, "notes": ["Our DFT code projects the states on free atoms' orbitals, made orthogonal by Löwdin's method, and our own script averages over energy, so counts and shares are approximate.", "A shell's centre is the mean energy of the middle 80% of its filled states, over all its element's atoms, and its marks are the means around their 10% and 90% points. Its count includes its share of the bonds, so a formally empty shell has one too.", "Energies are from the Fermi level, and states are counted down to −12 eV, or −17 for Y 4d, Ga 4s and Ga 4p. A shell may have gaps between its marks, so its centre is a mean and needn't be a level. Weight in a distant band can pull a mark far out, and the centre too.", "Densities of states are of both spins, and are converged to about 5%, except beside narrow peaks and in dips. Those at the Fermi level are averaged over about 0.1 eV, so beside a steep edge they take in its tail.", "The rest of the states lies in shells that aren't named, such as most elements' outer s, or in no orbital, as between the atoms. Most metals' empty p shells aren't projected on, so their neighbours' counts and shares take in part of that weight.", "The d shell of Y is wide enough to take in part of the neighbours' states, so its weight in the filled states and at the Fermi level can be too high."], "structure": {"cell": {"a": 5.018, "b": 8.572, "c": 8.352}, "sites": [["Y", "2a", 0, 0, 0], ["Ni", "2b", 0, 0.5, 0.2724], ["Ni", "8e", 0.2471, 0.2596, 0.753], ["Ga", "2a", 0, 0, 0.355], ["Ga", "2a", 0, 0, 0.6617], ["Ga", "2b", 0, 0.5, 0.7373], ["Ga", "4d", 0, 0.2974, 0.4923], ["Ga", "4d", 0, 0.3439, 0.0209]], "relaxed_in": "r²SCAN", "starting_structure": "a calculated one from the Alexandria database"}, "values": {"filled_shells": {"Y 4d": {"electrons_per_atom": 2.3, "centre_eV": -2.96, "lower_mark_eV": -7.3, "upper_mark_eV": -0.4}, "Ni 3d": {"electrons_per_atom": 8.9, "centre_eV": -2.06, "lower_mark_eV": -3.6, "upper_mark_eV": -0.8}, "Ga 4s": {"electrons_per_atom": 1.1, "centre_eV": -6.94, "lower_mark_eV": -10.6, "upper_mark_eV": -2.7}, "Ga 4p": {"electrons_per_atom": 2.3, "centre_eV": -4.1, "lower_mark_eV": -8.9, "upper_mark_eV": -0.8}}, "states_at_the_fermi_level_per_eV_per_atom": 0.35, "mean_states_per_eV_per_atom_in_ranges_from_the_fermi_level": {"−1.5 to 0 eV": 0.95, "−0.3 to 0 eV": 0.52, "0 to 0.3 eV": 0.38, "0 to 1.5 eV": 0.31}, "shares_at_the_fermi_level_percent": {"Ni 3d": 55, "Ga 4p": 28, "Y 4d": 10, "Ga 4s": 4, "the rest": 3}, "states_at_the_fermi_level_per_eV_per_atom_of_its_element": {"Y 4d": 0.45, "Ni 3d": 0.5, "Ga 4s": 0.025, "Ga 4p": 0.18}}, "ground_state": {"method": "r²SCAN", "program": "our DFT code", "energy_above_hull_meV_per_atom": 42, "magnetic_order": "none"}, "notes_on_the_results": {"notes": ["Within 1.5 eV of the Fermi level the density of states, per eV and atom and averaged over about 0.1 eV, is highest (2.07) at −1.35 eV. It stays above half of that from −1.58 to −1.02 eV, which reaches beyond those 1.5 eV. Within 1.5 eV of the Fermi level it is lowest (0.23) at the upper end of that range."]}, "run_times": {"this_property": ["Our DFT code, r²SCAN single point with density of states (13 atoms, 8×8×8 k-mesh, 15×15×15 k-mesh for the density of states): 1.8 min on 16 vCPUs (AMD EPYC)."]}}